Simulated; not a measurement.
{"formula": "TlRhUS3", "space_group": "Cmcm", "property": "plasma frequency and Fermi velocity", "method": {"name": "r²SCAN", "program": "The DFT code and BoltzTraP2 26.3.1", "known_error": "In our tests on 28 metals, its plasma frequencies missed the measured ones by 13% in the median and were mostly too high, most of all in the magnets Fe and FeSn, at 1.7 and 2.6 times the measured."}, "notes": ["BoltzTraP2 interpolated the bands from 551 irreducible k-points. The sums over the Fermi surface are at 300 K, without spin–orbit coupling. The plasma frequency is Drude's, unscreened. All electrons are taken to have one mean free path λ, which isn't calculated. Correlations that make electrons heavier are left out.", "In reality an actinide's 5f bands are much changed by spin–orbit coupling and by correlation, which are left out, so these figures are only a rough guide wherever those bands reach the Fermi level.", "These are the figures of the magnetic order that is given, and can change much with that order.", "The remaining notes are on the crystal's structure and ground state.", "A partly filled 5f shell has several states in r²SCAN, and a calculation can end in one that is up to 0.1 eV per atom above the lowest, with another gap and another ranking of the magnetic orders.", "The ground state's moments on uranium are the spins alone, without the orbital moments that spin–orbit coupling brings. The real moments on uranium, and their order, may be quite different, or they may vanish.", "r²SCAN puts the filled 5f levels of uranium too high and the empty ones too low, which can close a gap.", "r²SCAN can give a metal moments that are too large, or that the real one lacks, and can choose the wrong order."], "caution": "Some of these results are doubtful; see the notes after them.", "structure": {"cell": {"a": 3.797, "b": 14.044, "c": 10.419}, "sites": [["Tl", "4c", 0, 0.2512, 0.25], ["Rh", "4c", 0, 0.5543, 0.25], ["U", "4a", 0, 0, 0], ["S", "4c", 0, 0.9583, 0.25], ["S", "8f", 0, 0.3696, 0.5431]], "relaxed_in": "r²SCAN", "starting_structure": "a calculated one from the Alexandria database"}, "values": {"plasma_frequency_eV": 1.83, "rms_fermi_velocity_1e5_m_per_s": 2.56, "resistivity_times_mean_free_path_1e-16_ohm_m2": 43.7, "lowest_plasma_frequency_eV": 0.7, "highest_plasma_frequency_eV": 2.99, "resistivity_times_mean_free_path_along_best_axis_1e-16_ohm_m2": 17.3, "resistivity_times_mean_free_path_along_worst_axis_1e-16_ohm_m2": 249}, "ground_state": {"method": "r²SCAN", "program": "dft", "energy_above_hull_meV_per_atom": 51, "magnetic_order": "antiferromagnetic"}, "notes_on_the_results": {"notes": ["The plasma frequency is 2.99 eV along a, 0.81 along b and 0.70 along c, with a root mean square of 1.83. On their own k-mesh, these sums have 0.45 states per eV and atom at the Fermi level.", "The resistivity times λ is 17.3 × 10⁻¹⁶ Ω m² along a, 150 along b and 249 along c, with a harmonic mean of 43.7.", "Its free electrons move almost only along one direction. Such a metal often opens a gap by a Peierls distortion, which needs a larger cell or less symmetry than the relaxation allows.", "The remaining notes are on the crystal's structure and ground state.", "Spin–orbit coupling takes the ground state's density of states at the Fermi level from 0.47 to 0.57 per eV per atom."]}, "run_times": {"this_property": ["r²SCAN single point with band energies, 5 runs (12 atoms, 432 k-points, spin-polarised): from 36 s (bands at 85 k-points) to 86 s (bands at 320 k-points) on 16 vCPUs (Intel Xeon), summing to 5.2 min.", "BoltzTraP2, band interpolation and Boltzmann transport, 3 runs (12 atoms, 12 bands): from 3 s (85 irreducible k-points) to 3 s (551 irreducible k-points) on 4 vCPUs (AMD EPYC), summing to 9 s.", "Together these used 84 vCPU-minutes."]}}